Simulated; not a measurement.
{"formula": "Bi4O4Se3", "space_group": "Amm2", "property": "vacancy", "of": {"defect": "O vacancy", "site": ["O", "2b", 0.5, 0, 0.612], "charge": 0}, "method": {"name": "r²SCAN supercell, relaxed in a fixed cell", "program": "dft", "known_error": "In 25 pure metals the vacancy's energy was 0.3 eV from the measured one on average and up to 1.1 eV off, and O's in twelve oxides 0.8 eV and up to 1.9; no alloy or metallic compound was checked, and of magnetic compounds only two oxides, whose O vacancies were 0.3 and 0.9 eV too high."}, "notes": ["It is in a supercell of 66 atoms that repeats every 11.8 Å.", "In the compound the chemical potential of O is at most its element's, and wherever it is lower, the vacancy costs less by as much.", "Only the neutral defect was calculated, though in a crystal with a gap a charged one may cost less.", "An element's sites are numbered in the order in which the structure lists them.", "The values leave out spin–orbit coupling.", "The remaining notes are on the crystal's structure and ground state.", "The ground state's two gaps alone don't show whether spin–orbit coupling has inverted the bands.", "Without spin–orbit coupling, the gap in r²SCAN of a compound of Pb, Bi or Po can be far wider than the real one, as it is in PbTe and Bi₂Te₃.", "With spin–orbit coupling a gap in r²SCAN is usually too narrow, unless the bands are inverted, so it needn't be nearer the real one than the gap without."], "caution": "Some of these results are doubtful; see the notes after them.", "values": {"formation_energy_with_its_atom_put_in_its_element_eV": 3.39, "the_same_with_no_atom_moved_eV": 3.54, "element_as": "O₂ molecules", "change_of_net_moment_muB": 0.0}, "structure": {"cell": {"a": 8.379, "b": 3.923, "c": 13.282}, "sites": [["Bi", "2a", 0, 0, 0], ["Bi", "2b", 0.5, 0, 0.0165], ["Bi", "4c", 0.2324, 0, 0.6879], ["O", "2a", 0, 0, 0.5824], ["O", "2b", 0.5, 0, 0.612], ["O", "4c", 0.2402, 0, 0.0848], ["Se", "2a", 0, 0, 0.2969], ["Se", "4c", 0.3542, 0, 0.3516]], "relaxed_in": "r²SCAN", "starting_structure": "a calculated one, made by putting other elements into a structure from the Materials Project or the Crystallography Open Database and relaxing it with the learned potential PET-OMat"}, "ground_state": {"method": "r²SCAN", "program": "dft", "energy_above_hull_meV_per_atom": 49, "magnetic_order": "none"}, "notes_on_the_results": {"notes": ["Another defect let the crystal relax to a form that is 5 meV per atom lower, so the crystal is unstable at 0 K, and these numbers are for the undistorted form.", "Of the sites that DFT relaxed, the cheapest is O2.", "Relaxing moves the nearest atoms: 4 Bi by between 0.21 Å inwards and 0.23 Å outwards. The only distance that shortens by 0.4 Å or more, to under 3.6 Å, is Bi–Bi, from 3.92 to 3.46 Å.", "The crystal's gap in r²SCAN is 0.91 eV, and the vacancy leaves no level deep in it, and no free electrons or holes. Its filled levels lie in the valence band or near it, so any electrons that it frees lie that low, which doesn't rule out a deep donor.", "A learned potential (PET-OMat) gave DFT its first guesses, and found no other low minimum by pushing the atoms around this vacancy. Also relaxed: O3, 0.09 eV higher (its largest move is Bi's 0.22 Å and its shortest new contact is Bi–Bi at 3.52 Å); O1, 0.09 eV higher (its largest move is Se's 0.26 Å and its shortest new contact is Bi–Bi at 3.50 Å)."]}, "run_times": {"this_property": ["The learned potential PET-OMat, relaxations of a supercell with a vacancy (65 atoms, 3 defect positions): 77 s on 16 vCPUs (Intel Xeon).", "r²SCAN relaxation in a fixed cell, 4 runs (2×2×2 k-mesh): from 37 s (65 atoms, 9 steps) to 90 s (65 atoms, 13 steps) on 16 vCPUs (AMD EPYC), summing to 3.7 min.", "r²SCAN single point, 12 runs (65 atoms): from 20 s (2×2×2 k-mesh) to 93 s (45 k-points) on 16 vCPUs (AMD EPYC), summing to 9.1 min.", "r²SCAN single point (11 atoms, 270 k-points): 32 s on 4 vCPUs (Intel Xeon 6975P-C).", "r²SCAN single point (11 atoms, 48 k-points): 12 s on 4 vCPUs (AMD EPYC).", "Together these used 3.8 vCPU-hours.", "Its runs, timed or not, include those on the perfect crystal, but not any shared ones behind its element's energy."]}}